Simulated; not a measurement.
{"formula": "Ta2MnAl3", "space_group": "R-3m", "property": "magnetocrystalline anisotropy and orbital moments", "method": {"name": "r²SCAN with spin–orbit coupling, in the projected form, by second variation, summed by tetrahedra", "program": "dft", "known_error": "On 20 ferromagnetic metals in our tests, given their measured structures and orders, it had the measured easy direction for 16 and the anisotropy constant within a factor of two for 10, but another order can reverse its sign. r²SCAN has no unique form for spins that can tilt. On 60 random magnets with small cells, in the DFT code but with smearing, older PAW data and coarser k-meshes, the spin–orbit part in its multicollinear form, which we trust less, differed from the projected form's by a median of 21%, and had the other sign for 6. In the projected form, second variation came within 10% of self-consistent runs for 56 of the 58 of those that had both."}, "notes": ["With so heavy an element, second variation can be a third off a self-consistent result.", "The anisotropy is for 0 K, and includes the dipolar energy. We haven't tested the orbital moments against measurements.", "The remaining notes are on the crystal's structure and ground state.", "r²SCAN can give a metal moments that are too large, or that the real one lacks, and can choose the wrong order."], "caution": "The crystal's structure or ground state is in some doubt; see the notes after the results.", "values": {"anisotropy_constant_MJ_per_m3": -10.0, "anisotropy_energy_meV_per_magnetic_atom": -5.7, "easy_plane_at_right_angles_to": "[−0.02 0.02 1]", "direction_is_clear_of_the_k_point_error": true, "orbital_moments_μB": {"spins along [−0.02 0.02 1]": {"Mn": 0.05}, "spins along [1 −1 0.01]": {"Mn": 0.062}}}, "structure": {"cell": {"a": 5.083, "c": 12.246}, "sites": [["Ta", "6c", 0, 0, 0.3752], ["Mn", "3a", 0, 0, 0], ["Al", "9d", 0.5, 0, 0.5]], "relaxed_in": "r²SCAN", "starting_structure": "a calculated one from the Alexandria database"}, "ground_state": {"method": "r²SCAN", "program": "dft", "energy_above_hull_meV_per_atom": 0, "magnetic_order": "antiferromagnetic"}, "notes_on_the_results": {"notes": ["In the calculated order, spins are opposed in 1/3 of the Mn–Mn pairs at 5.03 Å and in 2/3 at 5.08 Å. The real crystal's pattern can be another.", "Spin–orbit coupling is added to the collinear state by second variation. In r²SCAN the spin moments within atomic spheres are Mn ±2.91 μB.", "The spins lie in the plane at right angles to [−0.02 0.02 1]. Along [−0.02 0.02 1] they cost 5.73 meV per magnetic atom more, so K = −10.05 MJ/m³, to within about 0.13 from the k-points and how they are summed. Within the plane, [1 −1 0.01] is easier than [110] by 0.55 meV per magnetic atom. The order has less symmetry than the crystal, and this is for the domain whose spins are reversed by the shortest step along [241] and kept by that along [2 −2 1].", "In meV per magnetic atom, the energy along [1 −1 0.01] less that along [−0.02 0.02 1] is made of −5.78 from spin–orbit coupling in second variation with smearing, +0.04 from removing the smearing and +0.00 from the dipolar fields between the atoms (without a sample's shape). Half the change in each element's spin–orbit energy is Ta −5.09, Mn −0.83, Al −0.01. That splits what two elements cause together equally between them, and would add up to the first part if second order were exact.", "Orbital moments are means over a site's atoms, projected on orthogonalised (Löwdin) atomic orbitals, in second variation, and positive where parallel to the atom's spin.", "The dipolar part is summed over the spin density of the run without spin–orbit coupling. It leaves out each atom's field on itself, taking an atom to be all the points that lie nearest to it.", "In its projected form, r²SCAN sees the spin density only along the direction that is being tested, so a tilt of the spins away from that direction has no exchange field.", "The finest k-mesh has 864 points. The directions' energies are summed on it by tetrahedra, which have no smearing but converge more slowly with the k-mesh. The density, the spin and orbital moments and the elements' shares have a Gaussian smearing of 0.1 eV. The PAW data and the cutoff, of 528 eV, are the defaults of the DFT code.", "The remaining notes are on the crystal's structure and ground state.", "In its magnetic order, a distortion shifts atoms by up to 0.01 Å, which is averaged out in the structure that is given."]}, "run_times": {"this_property": ["r²SCAN single point (24 atoms, 108 k-points, spin-polarised): 65 s on 8 vCPUs (Intel Xeon).", "NumPy and SciPy, dipolar sum over the spin density: 16 s on 8 vCPUs (Intel Xeon).", "r²SCAN single point with force-theorem magnetic anisotropy, continued from the converged state (24 atoms, 108 k-points, 864-point k-mesh for the non-self-consistent bands, spin-polarised): 26 min on 8 vCPUs (Intel Xeon).", "Together these used 3.6 vCPU-hours."]}}